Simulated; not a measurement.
{"material": "amorphous SiO₂/largely crystalline HfO₂ with an oxide layer of 75% Ge and 25% Pm", "family": "dipole layers between amorphous silica and largely crystalline hafnia", "design": {"dopant": "Ge", "codopant": "Pm", "share": 25}, "added_cations_1e14_per_cm2": {"Ge": 5.44, "Pm": 1.81}, "method": "Learned potentials made this structure. NEP89 quenched the two films, and PET-MAD relaxed them, and then, with every mass set to 25 u, melted the middle of the stack at 5000 K, held it at 3200 K for 4.5 ps, cooled it to 1400 K in 9 ps and then to 100 K, and relaxed it. r²SCAN in our DFT code at 500 eV (PAW, Γ point, dipole correction) then relaxed it for up to 12 steps, towards 0.12 eV/Å. Atoms tagged 0 stayed where the potentials put them, and those tagged 2 moved as one body. The undoped stacks' and crystalline oxides' values were calculated beforehand in our DFT code, with the same PAW files. A threshold shift is the vacuum step of a blank, which is the same stack with a layer of HfO₂, less this stack's. The learned potential is poor for open 4f shells, so it melted La in place of Pm, and only the DFT relaxation tells the two apart. There Pm is trivalent, with its 4f electrons held in the core, so their levels are left out of the gap.", "check_against_measurements": "This method missed its check: for six elements, differences between mean shifts were 0.32 V off, where 0.25 was allowed and predicting no change gives 0.44. That supports a large change's direction, and not its size. The other quantities are unchecked. No measured shift was compared for Ge. No measured shift was compared for Pm.", "limits": "There is no silicon channel, gate metal or fixed charge, and the layer was put at the interface by hand. The potentials have no explicit long-range electrostatics. PET-MAD's energies favour large dipoles more than r²SCAN's do, so it probably exaggerates differences between layers. The slab's free faces can set its gap. The melt's height is fixed by an assumed volume for each oxide, which the added thickness mostly repeats.", "note": "This is one small glass. Its step scatters from glass to glass by 0.6 to 1.2 V, depending on the layer, so only the mean of many is a prediction. A state's shares are as our DFT code divides it among the atoms, and another division would give other shares.", "caution": "Some of these results are doubtful; see the notes after them.", "zero_of_the_shifts": "The blank only adds HfO₂ to HfO₂, which should shift nothing, yet its vacuum step lies 0.26 ± 0.05 V from that of the stack with no layer, for an unknown cause. So the zero of these shifts is unsure by about that much, and those from the blank were mostly more negative than the measured ones. This layer's mean shift is negative from the blank and positive from the stack with no layer, so the calculation doesn't show which way it moves a threshold.", "threshold_shift_of_all_cells_V": {"mean": -0.128, "standard_error": 0.075, "cells": 126, "mean_from_the_stack_with_no_layer": 0.147}, "r2SCAN": {"vacuum_step_hafnia_less_silica_eV": -2.322, "slab_gap_eV": 3.866, "highest_filled_state_shares": {"O": 0.95, "Si": 0.03, "Hf": 0.0, "Ge": 0.0, "Pm": 0.01}, "lowest_empty_state_shares": {"O": 0.39, "Si": 0.0, "Hf": 0.59, "Ge": 0.02, "Pm": 0.0}, "threshold_shift_V": 1.093, "largest_force_left_eV_per_angstrom": 0.117, "dopants": {"Ge": {"effective_coordination_number": 4.03, "oxygen_bond_angstrom": 1.778, "share_of_its_oxygens_on_Si": 0.17, "share_of_its_oxygens_on_Hf": 0.74}, "Pm": {"effective_coordination_number": 4.47, "oxygen_bond_angstrom": 2.342, "share_of_its_oxygens_on_Si": 0.5, "share_of_its_oxygens_on_Hf": 0.25}}, "Si_O_Si_bridges": 43, "oxygens_on_one_Si": 10, "O_O_bonds": 0}, "structure_from_the_learned_potentials": {"cell_angstrom": [10.5, 10.5, 29.0], "elements": "O Si O O Si Si O O O O O Si O Si O Si O O Si O O O O Si Si O Si O Si O Si O O O Si Si O O Si O O O Si O Si O Si Si Si O O O Si Si O O O Si O O O O O O O Si O O O O O O O O O Hf Hf O O O O O O O O Hf O O O O O O O Hf O O O O O O Hf Hf O O O O Hf O Hf Hf O O O Hf Hf O O O O Hf O O O Hf O Hf O O O Hf Hf Hf O Hf O Hf O Hf Hf Hf Hf O O Hf Ge O O O Pm Ge O Pm Ge O Ge O O O O O O O O Ge O Ge O", "tags": "10000011001001100010110110111100101010111001000100110000111000100000101021221112222212211222121221111221111112211112122111212222222222111122111111111111111111111111111", "positions_angstrom": [[8.264, 9.446, 9.547], [5.124, 1.172, 6.122], [5.323, 3.706, 8.46], [8.865, 1.651, 5.825], [7.66, 2.62, 6.344], [10.136, 1.412, 6.795], [6.244, 9.339, 11.653], [3.81, 0.342, 10.418], [8.237, 4.099, 6.092], [4.528, 6.225, 8.466], [0.136, 7.979, 12.182], [8.641, 9.618, 7.952], [7.549, 8.554, 5.101], [4.632, 1.52, 11.164], [5.484, 1.325, 12.562], [0.167, 6.698, 8.486], [8.772, 8.165, 7.25], [3.753, 8.69, 8.927], [2.891, 9.984, 9.361], [9.89, 0.076, 7.674], [9.406, 3.924, 10.061], [8.36, 0.819, 12.283], [0.75, 8.021, 7.69], [9.559, 7.013, 11.398], [1.252, 9.248, 11.852], [2.434, 0.303, 7.986], [7.175, 8.665, 10.556], [8.085, 7.561, 11.369], [2.489, 3.754, 10.938], [3.349, 4.578, 9.876], [5.025, 7.752, 8.511], [9.002, 6.321, 5.282], [5.916, 1.885, 10.204], [10.246, 2.674, 7.824], [9.869, 1.224, 11.809], [6.013, 2.256, 8.657], [0.59, 0.023, 18.36], [3.163, 4.462, 7.063], [10.375, 2.745, 9.459], [3.53, 2.639, 11.524], [3.557, 7.041, 14.684], [3.552, 1.296, 5.742], [1.809, 5.321, 6.761], [0.454, 0.121, 12.304], [9.44, 5.14, 6.31], [1.423, 5.681, 8.314], [2.34, 0.419, 6.376], [9.145, 3.98, 11.674], [8.935, 7.883, 5.642], [7.305, 10.165, 7.228], [1.617, 9.481, 10.267], [10.092, 2.796, 12.321], [4.047, 4.688, 8.455], [1.264, 8.144, 6.141], [5.156, 1.198, 7.76], [0.493, 4.634, 6.04], [6.233, 7.822, 9.544], [8.349, 2.995, 15.299], [9.914, 1.352, 10.178], [9.471, 5.82, 7.788], [0.996, 1.225, 5.97], [10.416, 8.448, 5.237], [9.576, 5.525, 12.126], [2.024, 6.709, 5.894], [6.22, 2.295, 5.632], [6.49, 9.203, 6.179], [7.465, 2.416, 7.948], [5.609, 8.139, 7.035], [10.26, 6.985, 9.968], [2.268, 9.375, 5.854], [1.373, 3.008, 10.007], [5.518, 10.246, 5.445], [4.434, 5.03, 23.849], [2.706, 3.626, 18.805], [6.918, 10.278, 22.082], [8.393, 3.279, 23.469], [9.83, 6.75, 19.554], [5.535, 8.603, 20.342], [0.333, 8.626, 20.24], [1.668, 3.275, 22.083], [4.436, 8.527, 23.846], [6.915, 3.28, 22.086], [9.64, 3.287, 21.881], [4.436, 1.528, 23.846], [0.247, 4.88, 20.24], [5.803, 5.03, 22.376], [4.393, 10.281, 21.889], [6.252, 3.382, 18.687], [6.776, 5.314, 16.917], [1.668, 6.775, 22.085], [1.994, 1.523, 23.896], [9.688, 1.531, 23.835], [8.278, 1.653, 19.793], [0.554, 5.026, 22.368], [3.184, 1.43, 20.134], [7.248, 8.53, 23.897], [1.993, 5.023, 23.898], [0.299, 1.598, 20.287], [8.313, 8.501, 19.657], [8.076, 2.429, 16.853], [1.759, 1.705, 18.799], [0.558, 8.525, 22.366], [4.389, 6.781, 21.891], [6.233, 6.944, 18.779], [7.832, 8.028, 16.804], [8.405, 4.539, 14.917], [6.914, 1.427, 18.246], [2.033, 1.539, 16.702], [10.029, 1.084, 16.654], [0.558, 1.525, 22.365], [7.248, 1.528, 23.896], [4.746, 1.62, 17.726], [3.696, 7.323, 17.808], [9.517, 10.28, 19.697], [4.467, 3.072, 19.71], [1.994, 8.527, 23.897], [0.128, 2.923, 18.133], [6.917, 6.778, 22.087], [1.67, 10.276, 22.08], [1.159, 4.872, 18.0], [10.189, 8.162, 17.955], [9.804, 7.043, 15.103], [9.686, 5.031, 23.842], [9.393, 3.353, 19.814], [9.688, 8.527, 23.837], [8.394, 6.777, 23.47], [4.388, 3.284, 21.891], [9.641, 6.78, 21.881], [7.246, 5.028, 23.899], [3.139, 3.274, 23.475], [8.394, 10.277, 23.467], [5.805, 1.528, 22.375], [9.644, 10.279, 21.881], [3.14, 10.275, 23.472], [6.11, 9.93, 18.308], [7.748, 6.379, 15.517], [5.693, 1.406, 20.202], [4.389, 7.073, 19.773], [3.14, 6.775, 23.475], [5.806, 8.529, 22.374], [4.441, 10.271, 19.749], [9.829, 5.568, 17.894], [8.116, 5.055, 19.727], [1.711, 8.63, 18.566], [7.122, 1.983, 12.744], [1.646, 8.249, 16.406], [9.798, 2.26, 15.106], [4.279, 10.318, 15.355], [5.034, 8.84, 13.614], [7.135, 8.459, 18.328], [7.17, 2.216, 14.463], [1.537, 6.366, 13.528], [3.623, 0.677, 16.657], [10.124, 9.923, 15.633], [10.241, 8.294, 16.205], [2.478, 8.658, 12.707], [1.497, 6.605, 18.987], [6.514, 7.266, 14.351], [8.59, 0.173, 17.86], [3.127, 10.163, 18.11], [1.988, 5.478, 16.274], [7.602, 3.554, 12.02], [3.079, 8.628, 20.072], [2.941, 6.976, 16.278], [1.976, 4.744, 12.095], [6.696, 5.136, 18.635], [5.148, 5.093, 20.022]]}, "structure_after_r2SCAN": {"cell_angstrom": [10.5, 10.5, 29.0], "elements": "O Si O O Si Si O O O O O Si O Si O Si O O Si O O O O Si Si O Si O Si O Si O O O Si Si O O Si O O O Si O Si O Si Si Si O O O Si Si O O O Si O O O O O O O Si O O O O O O O O O Hf Hf O O O O O O O O Hf O O O O O O O Hf O O O O O O Hf Hf O O O O Hf O Hf Hf O O O Hf Hf O O O O Hf O O O Hf O Hf O O O Hf Hf Hf O Hf O Hf O Hf Hf Hf Hf O O Hf Ge O O O Pm Ge O Pm Ge O Ge O O O O O O O O Ge O Ge O", "tags": "10000011001001100010110110111100101010111001000100110000111000100000101021221112222212211222121221111221111112211112122111212222222222111122111111111111111111111111111", "positions_angstrom": [[8.277, 9.457, 9.547], [5.124, 1.172, 6.122], [5.323, 3.706, 8.46], [8.865, 1.651, 5.825], [7.66, 2.62, 6.344], [10.136, 1.412, 6.795], [6.281, 9.328, 11.648], [3.797, 0.367, 10.408], [8.237, 4.099, 6.092], [4.528, 6.225, 8.466], [0.176, 7.936, 12.177], [8.641, 9.618, 7.952], [7.549, 8.554, 5.101], [4.629, 1.534, 11.167], [5.501, 1.348, 12.558], [0.167, 6.698, 8.486], [8.772, 8.165, 7.25], [3.753, 8.69, 8.927], [2.896, 9.987, 9.354], [9.89, 0.076, 7.674], [9.394, 3.902, 10.045], [8.382, 0.749, 12.156], [0.75, 8.021, 7.69], [9.578, 6.983, 11.397], [1.268, 9.222, 11.833], [2.434, 0.303, 7.986], [7.203, 8.661, 10.534], [8.116, 7.572, 11.354], [2.496, 3.791, 10.951], [3.367, 4.592, 9.882], [5.025, 7.752, 8.511], [9.002, 6.321, 5.282], [5.919, 1.873, 10.202], [10.246, 2.674, 7.824], [9.899, 1.187, 11.749], [6.013, 2.256, 8.657], [1.103, -0.106, 18.141], [3.163, 4.462, 7.063], [10.399, 2.754, 9.45], [3.534, 2.66, 11.532], [3.853, 6.93, 14.408], [3.552, 1.296, 5.742], [1.809, 5.321, 6.761], [0.475, 0.09, 12.284], [9.44, 5.14, 6.31], [1.423, 5.681, 8.314], [2.34, 0.419, 6.376], [9.131, 3.954, 11.656], [8.935, 7.883, 5.642], [7.305, 10.165, 7.228], [1.632, 9.451, 10.254], [10.069, 2.754, 12.282], [4.047, 4.688, 8.455], [1.264, 8.144, 6.141], [5.156, 1.198, 7.76], [0.493, 4.634, 6.04], [6.239, 7.826, 9.543], [8.715, 2.79, 15.098], [9.991, 1.328, 10.13], [9.471, 5.82, 7.788], [0.996, 1.225, 5.97], [10.416, 8.448, 5.237], [9.528, 5.502, 12.111], [2.024, 6.709, 5.894], [6.22, 2.295, 5.632], [6.49, 9.203, 6.179], [7.465, 2.416, 7.948], [5.609, 8.139, 7.035], [10.266, 6.976, 9.967], [2.268, 9.375, 5.854], [1.383, 3.053, 10.009], [5.518, 10.246, 5.445], [4.942, 4.898, 23.612], [3.202, 3.504, 18.576], [7.427, 10.147, 21.845], [8.902, 3.148, 23.232], [10.335, 6.616, 19.367], [6.033, 8.482, 20.1], [0.845, 8.499, 20.03], [2.177, 3.144, 21.846], [4.945, 8.396, 23.609], [7.424, 3.149, 21.849], [10.149, 3.156, 21.644], [4.945, 1.397, 23.61], [0.743, 4.726, 20.013], [6.312, 4.898, 22.139], [4.902, 10.15, 21.652], [6.773, 3.234, 18.494], [7.223, 5.18, 16.729], [2.177, 6.644, 21.848], [2.502, 1.392, 23.66], [10.197, 1.4, 23.598], [8.783, 1.51, 19.582], [1.064, 4.895, 22.131], [3.678, 1.295, 19.893], [7.756, 8.399, 23.66], [2.502, 4.892, 23.661], [0.804, 1.473, 20.057], [8.79, 8.376, 19.475], [8.557, 2.293, 16.687], [2.24, 1.594, 18.573], [1.067, 8.394, 22.129], [4.898, 6.65, 21.654], [6.741, 6.84, 18.535], [8.433, 7.886, 16.589], [8.765, 4.329, 14.683], [7.409, 1.279, 18.049], [2.492, 1.403, 16.477], [10.504, 0.927, 16.415], [1.067, 1.394, 22.128], [7.758, 1.397, 23.659], [5.214, 1.491, 17.521], [4.189, 7.155, 17.546], [10.044, 10.128, 19.474], [4.957, 2.928, 19.45], [2.502, 8.396, 23.66], [0.607, 2.806, 17.912], [7.426, 6.647, 21.85], [2.18, 10.145, 21.843], [1.627, 4.747, 17.781], [10.65, 8.066, 17.827], [10.165, 6.867, 14.927], [10.195, 4.9, 23.605], [9.868, 3.22, 19.584], [10.197, 8.396, 23.6], [8.903, 6.646, 23.233], [4.897, 3.153, 21.654], [10.15, 6.649, 21.644], [7.755, 4.897, 23.662], [3.648, 3.144, 23.238], [8.903, 10.146, 23.23], [6.314, 1.397, 22.138], [10.153, 10.148, 21.644], [3.649, 10.144, 23.236], [6.602, 9.78, 18.039], [8.124, 6.162, 15.263], [6.189, 1.26, 19.966], [4.879, 6.956, 19.513], [3.649, 6.644, 23.238], [6.315, 8.398, 22.138], [4.921, 10.132, 19.503], [10.297, 5.465, 17.69], [8.604, 4.936, 19.528], [2.192, 8.488, 18.283], [7.166, 1.911, 12.674], [2.027, 8.04, 16.219], [10.151, 2.04, 14.859], [4.726, 10.18, 15.149], [5.278, 8.642, 13.544], [7.65, 8.34, 18.126], [7.439, 2.045, 14.396], [1.688, 6.483, 13.462], [4.086, 0.562, 16.436], [10.495, 9.736, 15.457], [10.358, 8.135, 16.106], [2.494, 8.626, 12.688], [1.977, 6.466, 18.78], [6.835, 7.142, 14.263], [9.083, 0.013, 17.666], [3.632, 10.007, 17.849], [2.435, 5.311, 16.057], [7.59, 3.513, 12.002], [3.578, 8.493, 19.808], [3.342, 6.83, 16.044], [1.979, 4.794, 12.091], [7.175, 5.002, 18.448], [5.65, 4.97, 19.759]]}, "notes_on_the_results": {"known_limit": "Where our DFT code holds a lanthanide's 4f shell in the core, it uses pslibrary's PAW files with an added f projector. That projector was set by agreement with VASP, so a repeat in VASP isn't wholly independent. "}, "run_times": ["melt and quench of 2 cells with the learned potential PET-MAD, 64 runs (167 atoms): 2,065 to 4,726 s each on 4 vCPUs (AMD EPYC, Intel Xeon).", "r²SCAN relaxation in our DFT code, 127 runs (167 atoms): 105 to 1,175 s each on 16 vCPUs (AMD EPYC, Intel Xeon).", "HSE06 single point in our DFT code, 4 runs (167 atoms): 451 to 855 s each on 16 vCPUs (AMD EPYC)."]}